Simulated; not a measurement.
{"formula": "Y2IrGa", "space_group": "P2_1/m", "property": "relaxed structure and formation energy", "method": {"name": "r²SCAN", "program": "dft", "known_error": "On alloys and other crystals with few anions or none in our tests, it missed measured formation enthalpies by 0.05 eV per atom and volumes by 1.5% on average. Its competing phases and elements may have used one too. Put on one zero, their energies agreed within 0.13 meV per atom in nine of ten, but about one magnetic run in fifty ended in another state."}, "notes": ["A learned potential took the relaxation's first steps, and DFT finished it. No distortion of lower symmetry was looked for, except any that an order of spins or orbitals brings, so the crystal may be unstable against one.", "The values with spin–orbit coupling rest on a further run, with no atom moved. All the others leave it out.", "The hull is built from a list of measured and predicted phases of these elements, in the same method. Most of those were relaxed by a learned potential and then loosely by DFT, which in a few left the potential's cell as it was.", "In our tests the cohesive energies of 22 transition metals missed by 0.4 eV per atom on average, and a compound carries its elements' errors in proportion.", "The states at the Fermi level are averaged over about 0.1 eV.", "A label such as Y1 counts that element's sites, in the structure's order.", "The formation energy is relative to hcp Y (ferromagnetic in r²SCAN, unlike the real metal; the moments lower it by about 40 meV per atom), fcc Ir and α-Ga.", "Our list of phases has no other structure of this formula, so none was compared."], "values": {"formation_energy_eV_per_atom": -0.821, "energy_above_hull_meV_per_atom": 35, "cohesive_energy_eV_per_atom": 5.37, "band_gap_eV": 0.0, "states_at_fermi_level_per_eV_per_atom": 0.82, "unenhanced_sommerfeld_coefficient_mJ_per_K2_per_mol_of_atoms": 1.94, "density_g_per_cm3": 8.1, "volume_Å3_per_atom": 22.53, "magnetic_order": "none", "formation_energy_with_spin_orbit_eV_per_atom": -0.815, "band_gap_with_spin_orbit_eV": 0.0, "states_at_fermi_level_with_spin_orbit_per_eV_per_atom": 0.81, "dimensions_of_bonding": 3, "is_polar": false, "nearest_neighbours_Å": {"Ir–Ga": 2.67, "Y–Ir": 2.92}, "neighbours": {"Y1": "3 Ir (2 at 2.92 and 1 at 2.94 Å), 4 Ga (1 at 3.02, 2 at 3.05 and 1 at 3.08 Å) and 5 Y (2 at 3.58, 2 at 3.64 and 1 at 3.68 Å)", "Y2": "4 Ir (2 at 2.94, 1 at 3.07 and 1 at 3.16 Å), 3 Ga (1 at 2.98 and 2 at 3.07 Å) and 5 Y (4 at 3.64 and 1 at 3.68 Å)", "Ir": "2 Ga at 2.67 Å and 7 Y at 2.92 to 3.16 Å", "Ga": "2 Ir at 2.67 Å (107° apart) and 7 Y at 2.98 to 3.08 Å"}, "lowest_mixture_of_other_formulas": [{"formula": "Y3Ir2Ga2", "space_group": "Pbcm", "share_of_atoms": 0.5, "formation_energy_eV_per_atom": -0.908, "structure_is_from": "Alexandria"}, {"formula": "Y5Ir3", "space_group": "P4/ncc", "share_of_atoms": 0.286, "formation_energy_eV_per_atom": -0.832, "structure_is_from": "the Materials Project"}, {"formula": "YGa", "space_group": "Cmcm", "share_of_atoms": 0.214, "formation_energy_eV_per_atom": -0.764, "structure_is_from": "the Materials Project"}], "energy_above_that_mixture_meV_per_atom": 35}, "structure": {"cell": {"a": 5.825, "b": 4.282, "c": 7.729, "beta": 110.79}, "sites": [["Y", "2e", 0.1813, 0.25, 0.4136], ["Y", "2e", 0.7301, 0.25, 0.938], ["Ir", "2e", 0.149, 0.25, 0.7842], ["Ga", "2e", 0.628, 0.25, 0.2895]], "relaxed_in": "r²SCAN", "before_relaxation": {"source": "a calculated one from the Alexandria database", "space_group": "P2_1/m", "cell": {"a": 5.819, "b": 4.332, "c": 7.755, "beta": 110.98}, "sites": [["Y", "2e", 0.1832, 0.25, 0.4136], ["Y", "2e", 0.7306, 0.25, 0.9371], ["Ir", "2e", 0.1461, 0.25, 0.7847], ["Ga", "2e", 0.6279, 0.25, 0.2895]]}}, "notes_on_the_results": {"notes": ["The relaxed crystal is itself among the listed phases, one from Alexandria.", "No lower state came from starting with parallel or opposed spins."]}, "run_times": {"relaxation_and_ground_state": ["The learned potential PET-MAD, first guess at the structure, which DFT may not use (8 atoms): 12 s on 4 vCPUs (AMD EPYC).", "r²SCAN single point, 15 runs (8 atoms): from 12 s (200 k-points, light settings) to 41 s (200 k-points, spin-polarised, light settings) on 4 vCPUs (AMD EPYC), summing to 7.0 min.", "r²SCAN single point, 3 runs: from 13 s (8 atoms, 490 k-points) to 17 s (16 atoms, 100 k-points, spin-polarised, light settings) on 16 vCPUs (AMD EPYC), summing to 47 s.", "r²SCAN relaxation (8 atoms, 240 k-points, 7 steps): 13 s on 16 vCPUs (AMD EPYC).", "r²SCAN single point with band energies (8 atoms, 240 k-points, bands at 356 k-points): 17 s on 16 vCPUs (AMD EPYC).", "r²SCAN single point with density of states (8 atoms, 96 k-points, 768-point k-mesh for the density of states): 8 s on 16 vCPUs (AMD EPYC).", "r²SCAN+SOC single point with density of states (8 atoms, 96 k-points, 768-point k-mesh for the density of states): 50 s on 16 vCPUs (AMD EPYC).", "Together these used 65 vCPU-minutes."]}}